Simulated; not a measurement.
{"material": "amorphous Sb₁₇Ge₅Se₅₈Te₂₀", "nominal_atomic_percent": {"Ge": 5.0, "Sb": 17.0, "Se": 58.0, "Te": 20.0}, "how_its_cells_were_made": "A learned potential (a NEP) cooled 6 melts of about 100 atoms (starting temperature 1200 K) at 0.7 K/ps, under 0.3 GPa, and another, PET-MAD, annealed them. VASP, in r²SCAN+rVV10 without spin, then relaxed each glass's atoms and volume at 0 K. The melts were cooled under a load, which was chosen to bring six trial glasses near their measured densities. So fast a quench leaves more disorder than a real glass has, and the composition may really crystallise or unmix.", "cell": "Number 2 of 6. One cell's values scatter about the glass's.", "atoms_in_the_cell": {"Ge": 5, "Sb": 18, "Se": 59, "Te": 20}, "structure": {"method": "A learned potential's quench, last relaxed in r²SCAN+rVV10 by our DFT code.", "cubic_cell_side_angstrom": 14.786, "positions_angstrom": {"Ge": [[1.09, 11.64, 6.3], [12.79, 3.68, 5.71], [8.42, 4.19, 11.09], [10.49, 5.72, 13.68], [10.43, 6.56, 5.09]], "Sb": [[14.38, 3.48, 2.76], [1.38, 4.54, 12.12], [7.25, 14.67, 2.51], [1.88, 9.5, 3.73], [13.35, 9.29, 11.34], [8.6, 6.19, 7.98], [9.61, 8.19, 1.66], [12.65, 2.42, 13.52], [8.78, 11.36, 0.24], [14.03, 13.71, 14.19], [9.79, 0.31, 12.54], [1.95, 10.99, 9.82], [0.18, 0.23, 5.22], [1.8, 8.5, 12.72], [12.78, 11.06, 8.16], [2.34, 0.56, 11.29], [5.82, 8.15, 6.08], [4.91, 3.87, 10.05]], "Se": [[11.99, 2.9, 3.65], [3.71, 9.43, 11.09], [7.1, 6.99, 2.8], [14.21, 4.36, 9.0], [11.21, 10.46, 2.26], [14.38, 2.55, 10.56], [1.88, 13.12, 4.63], [1.4, 7.22, 2.81], [6.39, 10.0, 7.77], [10.56, 5.18, 11.35], [11.37, 0.38, 5.99], [1.18, 12.1, 12.47], [0.35, 8.93, 9.44], [2.97, 1.3, 8.42], [8.63, 14.04, 4.75], [8.72, 2.02, 2.7], [9.2, 13.77, 1.02], [5.72, 8.67, 14.08], [6.91, 11.77, 6.24], [4.26, 13.6, 11.04], [10.52, 8.78, 5.98], [12.72, 1.82, 7.24], [8.4, 3.72, 8.77], [8.42, 6.46, 14.33], [3.77, 2.66, 12.12], [7.97, 2.26, 12.39], [0.33, 3.1, 14.2], [10.62, 0.71, 10.09], [11.29, 3.99, 0.3], [12.54, 0.72, 0.68], [11.7, 7.76, 14.12], [5.87, 1.6, 0.24], [11.63, 8.45, 9.48], [6.04, 6.76, 8.29], [3.85, 13.67, 0.21], [12.56, 11.34, 14.33], [14.62, 9.89, 5.3], [4.53, 2.04, 2.26], [0.35, 12.84, 1.62], [14.01, 6.22, 12.0], [0.18, 4.44, 5.14], [0.84, 1.22, 2.86], [10.56, 11.63, 13.13], [2.71, 6.23, 13.67], [11.06, 6.35, 2.83], [3.13, 8.09, 6.07], [2.72, 9.74, 0.14], [4.85, 0.55, 5.09], [6.21, 10.97, 2.32], [11.84, 5.61, 6.77], [6.41, 5.36, 11.67], [10.34, 11.91, 7.6], [12.79, 13.83, 4.53], [3.06, 10.72, 7.32], [14.7, 12.99, 7.83], [7.43, 14.09, 12.06], [8.33, 5.49, 5.47], [3.04, 5.77, 9.88], [12.88, 11.8, 10.64]], "Te": [[5.51, 4.59, 2.44], [13.1, 0.23, 10.29], [0.38, 10.34, 1.22], [5.09, 11.67, 4.47], [3.3, 2.52, 5.07], [9.12, 11.67, 9.81], [4.82, 4.38, 6.53], [3.32, 5.95, 4.46], [2.03, 0.68, 14.32], [9.44, 10.13, 4.09], [7.16, 0.13, 8.48], [1.8, 4.58, 7.94], [4.46, 14.31, 7.54], [7.6, 3.42, 0.83], [8.15, 1.28, 6.26], [3.68, 11.98, 13.08], [9.33, 8.95, 10.4], [7.08, 11.62, 12.7], [14.1, 6.88, 14.48], [5.36, 8.45, 1.7]]}}, "density": {"method": "The volume that VASP's r²SCAN+rVV10 gave after the learned potential's quench.", "known_error": "It was about 4% under the measured density in 32 chalcogenide glasses and films.", "g_per_cm3": 5.02}, "thermal_conductivity": {"method": "Calculated by the harmonic theory of Allen and Feldman, in r²SCAN+rVV10 without spin, by our plane-wave PAW DFT code. That relaxed the cell's atoms again at its volume, to 0.003 eV/Å, and found its force constants by perturbation theory, at 300 eV and Γ. They were interpolated to 4×4×4 wavevectors, with the long-ranged forces of the Born charges. A mode's diffusivity sums its couplings to the others by the heat flux, and we gave that sum's delta function a Gaussian's standard deviation of 0.31 meV, which is four spacings of the lower half of the modes. The modes have Bose–Einstein statistics, and the structure is frozen at every temperature. Anharmonicity, the long free paths of sound waves, any electrons' heat and a film's interfaces are left out.", "known_error": "It usually reads low, and it failed its check on changes. For about 35 chalcogenide glasses and films at room temperature, it gave a median of about 0.75 of the measured value, and 0.6 to 1.15 for eight in ten. Most bulk selenides read about 0.7, as did Ge₂Sb₂Te₅, the best-measured film, while one laboratory's films and two Te-rich glasses mostly read high. It followed the changes among bulk Ge–Ga–Se glasses, but among like tellurides it did worse than assuming none. Other temperatures are unchecked, and many such glasses soften or crystallise below 600 K.", "at_300_k_w_per_m_k": 0.15, "along_x_y_and_z_at_300_k_w_per_m_k": [0.142, 0.159, 0.148], "by_temperature_w_per_m_k": {"100 K": 0.138, "150 K": 0.145, "200 K": 0.148, "250 K": 0.149, "300 K": 0.15, "400 K": 0.151, "500 K": 0.151, "600 K": 0.151}}, "run_times": ["r²SCAN+rVV10 relaxation, perturbation theory with a field and Allen–Feldman sums in our DFT code (102 atoms): 3,255 s on 16 vCPUs (AMD EPYC)."]}